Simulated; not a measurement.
{"formula": "La3Mg4Si4", "space_group": "Immm", "property": "orbital make-up of the electronic states", "method": {"name": "r²SCAN, with Löwdin's projections of the states", "program": "our DFT code", "known_error": "In our tests on 61 crystals, our DFT code and VASP agreed within 0.05 eV on a centre and 1 point on a share nine times in ten, but another choice of orbitals often changes a share by 10 to 60% of itself, and typically moves a centre by 0.1 eV, or by 0.3 for an early metal's d and 0.7 for a metal's p."}, "notes": ["Our DFT code projects the states on free atoms' orbitals, made orthogonal by Löwdin's method, and our own script averages over energy, so counts and shares are approximate.", "A shell's centre is the mean energy of the middle 80% of its filled states, over all its element's atoms, and its marks are the means around their 10% and 90% points. Its count includes its share of the bonds, so a formally empty shell has one too.", "Energies are from the Fermi level, and states are counted down to −12 eV, or −17 for La 5d and Si 3p. A shell may have gaps between its marks, so its centre is a mean and needn't be a level. Weight in a distant band can pull a mark far out, and the centre too.", "Densities of states are of both spins, and are converged to about 5%, except beside narrow peaks and in dips. Those at the Fermi level are averaged over about 0.1 eV, so beside a steep edge they take in its tail.", "The rest of the states lies in shells that aren't named, such as most elements' outer s, or in no orbital, as between the atoms. Most metals' empty p shells aren't projected on, so their neighbours' counts and shares take in part of that weight.", "The d shell of La is wide enough to take in part of the neighbours' states, so its weight in the filled states and at the Fermi level can be too high.", "The f shell of La is empty in the free atom, so its count is mixed in from other states, and its weight in the filled states and at the Fermi level depends much on the projection."], "values": {"filled_shells": {"La 5d": {"electrons_per_atom": 2.4, "centre_eV": -1.84, "lower_mark_eV": -6.0, "upper_mark_eV": -0.3}, "La 4f": {"electrons_per_atom": 0.1, "centre_eV": -1.57, "lower_mark_eV": -4.4, "upper_mark_eV": -0.2}, "Si 3p": {"electrons_per_atom": 3.6, "centre_eV": -2.45, "lower_mark_eV": -4.5, "upper_mark_eV": -1.1}}, "states_at_the_fermi_level_per_eV_per_atom": 0.47, "mean_states_per_eV_per_atom_in_ranges_from_the_fermi_level": {"−1.5 to 0 eV": 0.44, "−0.3 to 0 eV": 0.36, "0 to 0.3 eV": 0.32, "0 to 1.5 eV": 0.55}, "shares_at_the_fermi_level_percent": {"La 5d": 62, "Si 3p": 11, "La 4f": 4, "the rest": 23}, "states_at_the_fermi_level_per_eV_per_atom_of_its_element": {"La 5d": 1.06, "La 4f": 0.072, "Si 3p": 0.14}}, "structure": {"cell": {"a": 4.377, "b": 4.457, "c": 26.579}, "sites": [["La", "2a", 0, 0, 0], ["La", "4j", 0.5, 0, 0.3586], ["Mg", "4i", 0, 0, 0.2502], ["Mg", "4j", 0.5, 0, 0.0929], ["Si", "4i", 0, 0, 0.4557], ["Si", "4j", 0.5, 0, 0.1895]], "relaxed_in": "r²SCAN", "starting_structure": "a calculated one from the Open Quantum Materials Database"}, "ground_state": {"method": "r²SCAN", "program": "our DFT code", "energy_above_hull_meV_per_atom": 41, "magnetic_order": "none"}, "notes_on_the_results": {"notes": ["Within 1.5 eV of the Fermi level the density of states, per eV and atom and averaged over about 0.1 eV, is highest (1.24) at the upper end of that range. Within 1.5 eV of the Fermi level it is lowest (0.18) at +0.35 eV."]}, "run_times": {"this_property": ["Our DFT code, r²SCAN single point with density of states (11 atoms, 8×8×8 k-mesh, 15×15×15 k-mesh for the density of states): 51 s on 16 vCPUs (AMD EPYC)."]}}